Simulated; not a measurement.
{"formula": "Ba2TcO4", "space_group": "I4/mmm", "property": "Bader charges", "method": {"name": "r²SCAN, with Bader's analysis of the density", "program": "our DFT code", "known_error": "In our tests on over 100 crystals, our DFT code's and VASP's mean charges of an element differed by 0.01 e in the median, and by about 0.3 e at most, in perchlorates, where our DFT code's match a calculation with all the electrons."}, "notes": ["Sites are numbered by element in the order of the structure's list, and are given only where an element's atoms differ by 0.05 e or more.", "A Bader charge is not an oxidation state: in a salt it's usually smaller, and in an alloy it also counts how the atoms share the space.", "Our own script averages the atoms' charges, and gives any maximum of the density on a bond between two like atoms of a non-metal or metalloid to those atoms.", "The remaining notes are on the crystal's structure and ground state.", "r²SCAN can choose the wrong magnetic order, or give one to a crystal that really has none."], "caution": "The crystal's structure or ground state is in some doubt; see the notes after the results.", "structure": {"cell": {"a": 4.025, "c": 13.412}, "sites": [["Ba", "4e", 0, 0, 0.3543], ["Tc", "2a", 0, 0, 0], ["O", "4c", 0, 0.5, 0], ["O", "4e", 0, 0, 0.1531]], "relaxed_in": "r²SCAN", "starting_structure": "a calculated one from the Open Quantum Materials Database"}, "values": {"mean_charges_e": {"Ba": 1.54, "Tc": 2.05, "O": -1.28}, "charges_of_unlike_sites_e": {"O1": -1.23, "O2": -1.33}, "mean_basin_volumes_Å3": {"Ba": 22.9, "Tc": 10.3, "O": 13.1}}, "ground_state": {"method": "r²SCAN", "program": "our DFT code", "energy_above_hull_meV_per_atom": 0, "magnetic_order": "antiferromagnetic"}, "notes_on_the_results": {"notes": ["The remaining notes are on the crystal's structure and ground state.", "Without a U, the gap in r²SCAN of a compound with moments on an open d shell can be several times too narrow."]}, "run_times": {"this_property": ["Our DFT code, r²SCAN single point with Bader charges (14 atoms, 200 k-points, spin-polarised): 16 s on 16 vCPUs (Intel Xeon)."]}}